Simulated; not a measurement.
{"formula": "TiAs2O7", "space_group": "C2/c", "property": "point defect", "of": {"defect": "interstitial H"}, "method": {"name": "DD-RSH-CAM supercell at one k-point, with the atoms held where r²SCAN left them after a search in PBEsol, and corrected for its size", "program": "Our DFT code for the hybrid's energies, with VASP 6.6.1 for the search and the defect's orbitals, our DFT code for the band gap and the permittivities, and pydefect 0.10.1 for the correction", "known_error": "This sort of defect wasn't checked systematically, but donors' levels deeper than 0.1 eV were 0.4 eV from measured ones on average, and anion vacancies' 0.2 eV. Those checks against measurement, and any on this hybrid's levels in the notes, took its energies from VASP, and weren't repeated with our DFT code's, which are used here."}, "notes": ["Charges from +1 to −1 were calculated, in a supercell of 80 atoms whose images lie 10.3 Å apart. There, at one mean-value k-point, away from Γ, VASP relaxed eleven defect structures with PBEsol, and then, with r²SCAN, the best at each charge that the defect held. A relaxation stops, often at its first step in the second functional, once it is predicted to gain under 4 meV more in the first or 8 meV in the second, and that gain is counted. One that runs out of steps may have up to 50 meV left. The size correction (after Kumagai and Oba) uses a static permittivity of 14 to 21 by axis.", "Only its likeliest places were calculated, so a lower one may have been missed. Only the nearest neighbours are listed, so longer bonds may be left out.", "The remaining notes are on the crystal's structure and ground state.", "In a wide-gap oxide of Ti, V, Nb, Ta, Mo or W, the gap in r²SCAN is typically 0 to 15% below the measured edge of absorption, by our tests."], "caution": "Some of these results are doubtful; see the notes after them.", "values": {"host_band_gap_eV": 6.44, "stable_charges": [1, 0], "transition_levels": [{"charges": "+1/0", "above_valence_band_eV": 4.6, "below_conduction_band_eV": 1.85}]}, "structure": {"cell": {"a": 6.903, "b": 7.973, "c": 9.459, "beta": 103.96}, "sites": [["Ti", "4a", 0, 0, 0], ["As", "8f", 0.1945, 0.3664, 0.1988], ["O", "4e", 0, 0.4716, 0.25], ["O", "8f", 0.1059, 0.1817, 0.13], ["O", "8f", 0.1296, 0.1607, 0.6466], ["O", "8f", 0.2408, 0.0086, 0.9228]], "relaxed_in": "r²SCAN", "starting_structure": "a measured one from the Crystallography Open Database"}, "ground_state": {"method": "r²SCAN", "program": "our DFT code", "energy_above_hull_meV_per_atom": 0, "magnetic_order": "none"}, "notes_on_the_results": {"notes": ["VASP then ran DD-RSH-CAM on three of the defect's structures and on the perfect cell, with the atoms held. Those are the states that were stable in r²SCAN or might become so, and the hybrid hasn't tested any other charge. The valence-band top is the perfect cell's highest level, moved by r²SCAN's step from its k-point to the true top, and the gap of 6.4 eV is DD-RSH-CAM's by our DFT code. DD-RSH-CAM's share of exact exchange falls from 100% at short range to 25% at long range, which is the inverse of the crystal's electronic permittivity, and is half way between at 0.4 Å. Where a band edge is made of d levels whose shell isn't full, DD-RSH-CAM's gap can be far too wide: by 1 to 3 eV in the monoxides from MnO to NiO (Liu et al., 2020, J. Phys.: Condens. Matter 32, 015502). In our tests it is 0.7 eV too wide in TiO₂, whose shell is empty, and in LiCoO₂, whose cobalt has no moment, it is 6.5 eV where HSE06 gives 4.2. Our DFT code then ran each of VASP's DD-RSH-CAM supercells again, with its own PAW files, starting from VASP's spins, and sought no other spin. The hybrid's energies and forces, the potentials for its size corrections and the perfect cell's levels are all our DFT code's. VASP's runs give only the shapes and heights of the defect's orbitals, which decide whether a state counts, and the atoms' shares of the spin.", "As the Fermi level rises through the gap, the defect's charge goes from +1 to 0. (+1/0) lies 4.60 eV above the valence-band top and 1.85 eV below the conduction-band bottom. No negative state was found to be stable in the gap.", "Counting from the valence-band top, the study from r²SCAN's energies, in HSE06's gap of 4.6 eV, has (+1/0) at 3.80 eV; (0/−1) unsettled at 4.53 eV. That puts (+1/0) 0.78 eV below HSE06's conduction-band bottom. That study's energy at a charge of 0 isn't plain r²SCAN's, whose self-interaction tends to spread a carrier. The trapped electron's energy is taken from its orbital, as calculated in the same structure without that carrier.", "At a charge of +1, it has 1 O at 1.08 Å. At a charge of 0, with one unpaired electron and 95% of the atoms' spin on one Ti, it has 1 O at 1.06 Å.", "At a charge of 0, DD-RSH-CAM leaves a force of 0.9 eV/Å, net of any in the perfect cell, on an atom, so that state might gain up to some tenths of an eV by relaxing. With self-interaction taken out, the study in r²SCAN traps an electron 0.78 eV from the conduction-band bottom, at a charge of 0. Methods can differ by half an eV or more on such a carrier, even on one structure.", "Another form of this crystal is 5 meV per atom lower, so this one may be unstable to a distortion that this supercell can't hold."]}, "run_times": {"this_property": ["Our DFT code, r²SCAN DFPT permittivity and Born charges with their ground state (20 atoms, 45 k-points, further k-points of its own for the field's response): 29 s on 16 vCPUs (AMD EPYC).", "Our DFT code, RPA@r²SCAN dielectric matrix at one q-point with its ground state (20 atoms, 3 k-points, 1,054 empty bands, 150 eV screening cutoff): 28 s on 16 vCPUs (AMD EPYC).", "Our DFT code, DD-RSH-CAM single point (20 atoms, 30 k-points): 60 s on 16 vCPUs (AMD EPYC).", "Our DFT code, DD-RSH-CAM's screened stand-in single point with band energies (20 atoms, 30 k-points, bands at 3 k-points): 96 s on 16 vCPUs (AMD EPYC).", "Our DFT code, r²SCAN single point (20 atoms, 45 k-points): 10 s on 4 vCPUs (AMD EPYC).", "Our DFT code, HSE06 single point with band energies (20 atoms, 30 k-points, bands at 3 k-points): 74 s on 16 vCPUs (AMD EPYC).", "Our DFT code, r²SCAN single point with band energies (20 atoms, 75 k-points, bands at 4 k-points): 29 s on 4 vCPUs (AMD EPYC).", "Our DFT code, r²SCAN DFPT Γ-point phonons, permittivity and Born charges with their ground state (20 atoms, 45 k-points, further k-points of its own for the field's response): 58 s on 16 vCPUs (AMD EPYC).", "pydefect, finite-size charge corrections, 22 runs: 2 to 5 s each on 4 vCPUs, summing to 64 s.", "Our DFT code, DD-RSH-CAM single point of a supercell, 4 runs (1 k-point): from 3.1 min (81 atoms) to 14 min (81 atoms, spin-polarised) on 4 vCPUs (Intel Xeon), summing to 26 min.", "Its runs, timed or not, include those on the perfect crystal, and the semilocal search for the defect's structures."]}}